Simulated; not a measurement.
{"stack_from_the_bottom_up": "Rh(111) | about 12 H atoms per nm² | Rh(111)", "subject": "The electrical resistance and the adhesion of a join that holds foreign atoms, such as an etch, a precursor or the air leaves, as at the floor of a via in a chip's wiring.", "series": ["Conductors on both sides of about 12 H atoms per nm² (what changes is the conductor)", "H between two crystals of Rh(111) (what changes is its amount)", "About 12 foreign atoms per nm² between two crystals of Rh(111) (what changes is their element)"], "method": {"structure": "Plane-wave PAW r²SCAN in our DFT code, at 0 K, with a smooth cutoff centred on 510 eV and no spin–orbit coupling. The slab has 97 atoms and 56 Å², with vacuum beyond it and a dipole correction. Its crystals share one plane lattice, at which each bulk was relaxed along the normal. Each lead's outer planes keep that bulk's spacing, and the upper ones move as one block. The rest was relaxed with 16 k-points in the plane and 0.2 eV of Gaussian smearing, without spin.", "search": "The learned potentials PET-MAD-XS and PET-MAD proposed forms, in 720 relaxations and short anneals. Those varied each crystal's translation and twin, the foreign atoms' places, and the number of each lead's atoms at its face (by whole formula units), which come from or go to its bulk. 4 of 4 independent searches ended within 0.01 J/m² of PET-MAD's lowest. r²SCAN relaxed 12 forms, and the lowest that kept both leads' crystals whole is given. The faces, their orientation and the repeat were chosen, and the foreign atoms were kept at the join and from forming a gas's molecules, so their loss wasn't tried.", "resistance": "Landauer transmission at zero bias between two semi-infinite perfect crystals, from plane-wave PAW DFT in our DFT code, in r²SCAN, PBEsol and LAK (the meta-GGA of Lebeda, Aschebrock and Kümmel), all on one structure. The junction's potential comes from a slab of 187 atoms, with about 15 Å or more of each crystal, k-points that span 38 Å or more, a Gaussian smearing of 0.1 eV and no search for lower electronic states. Each crystal's potential comes from a bulk run of its own. The plane waves fade out smoothly around 510 eV in r²SCAN, 480 eV in PBEsol and 570 eV in LAK. The conductance per area, G, is averaged over the electrons' energies at 300 K, with the atoms at rest, and is summed over 100 inequivalent k-points in r²SCAN, on a fixed mesh of 14×14. With G₁ and G₂ the perfect crystals' ballistic conductances, the specific resistance is 1/G − (1/G₁ + 1/G₂)/2, a formula that takes the arriving electrons' directions to be randomised. 1 fΩ m² is 10⁻¹⁵ Ω m².", "adhesion": "The work of separation is the least that was found for a cut at the join, with the foreign atoms free to take any place on either face, so a fast crack may need more. The leads' atoms only relax after each such move, though that can rebuild a face. None comes from or goes to the bulk on parting, so the faces keep any vacancies of the join. The potentials relaxed 886 partings, and r²SCAN their best 6. Those came from two independent searches, whose works agreed within 0.01 J/m². They tried other places for the foreign atoms only in cuts that ran among them or within about a plane of the nearest, though then from any depth, and only relaxed the other cuts. Each half keeps the stack's plane lattice, and was shaken and relaxed by r²SCAN, with no other search for reconstructions. The energies are single points with 28 k-points and 0.15 eV of smearing, extrapolated to none, each with a search for lower electronic states, which tries other magnetic orders in r²SCAN only. PBEsol and RPBE use r²SCAN's structures, scaled evenly to their own mean volume of the two leads."}, "checks_and_errors": {"resistance": "This method missed its lab check. On sharp joins of 27 pairs of elemental metals, the main method differed from the resistances measured in cold, mostly sputtered multilayers by a factor of 1.8 on average, with 16 too high, and several off by over threefold. A magnet counted by a quarter of the sum of its two spins' resistances. Without the 4 pairs that mix most in those samples the mean factor was 1.6. Where two pairs' measurements differ by over 75%, it ordered them rightly 83% of the time. Through a layer of h-BN it was many orders of magnitude under the one measurement, whose transferred sheet may not have been in clean contact. We found no usable measurement for a conducting liner, a residue or a compound's join. As a second code, SIESTA with TBtrans repeated 88 of our smaller junctions in PBEsol, on the same structures and by the same formula. Of those, 53 had a liner or residue, and 81 were drawn at random. It gave no result on 2 more. It hadn't finished 2 more. Our DFT code's whole resistance differed from SIESTA's by a median 1.9%, and by at most 17%.", "adhesion": "Works of adhesion missed our lab check, on 12 similar pairs, nearly all with Cu. Clean cells at 0 K differed from the measurements, most of which were made hot, by 99% of their size on average (10 too high).", "our_tests_of_these_stacks": "In 12 stacks, longer leads with refined k-points moved the resistance by under 4%, but by 9% through graphene. In eight, denser k-points moved the work by under 1%. The structure is far less sure. Nearly tied forms have differed twofold in resistance. In ten such joins a repeat of 1.6 to 2 times the area, with nearly the same amount, changed the resistance by a median 11% and by up to 33%. It changed the work by a median 11% and by up to 43%, except that the weakest join's doubled. Those changes include any misses of the searches. In 12 drawn at random, a search of twice the effort from another seed ended over 0.01 J/m² lower twice and higher twice, by up to 0.09 J/m² (about 4% of a typical work). ", "limits": "A join with foreign atoms is in the lowest form that was found with the conductors' faces free to rearrange, and not as a process would leave it. Leads of one conductor are aligned or twinned, so their clean join has no ordinary grain boundary and little or no resistance, whereas two conductors' has its own. The repeat is too small for wide islands. Semilocal functionals can make an oxide or a halide conduct too well."}, "layers_in_r²SCAN": {"lower Rh": {"crystal": "fcc", "surface_cells": 9, "principal_strains_in_the_plane_percent": [0.0, 0.0], "strain_along_the_normal_percent": 0.0}, "H": {"atoms": {"H": 7}, "atoms_per_nm2": 12.4, "range_of_their_heights_A": 0.02}, "upper Rh": {"crystal": "fcc", "surface_cells": 9, "principal_strains_in_the_plane_percent": [0.0, 0.0], "strain_along_the_normal_percent": 0.0, "least_angle_between_its_closest_rows_and_those_of_the_crystal_below_deg": 0, "orientation": "the lower lead's"}, "the_conductor's_atoms_at_the_join_beyond_two_perfect_faces": 0}, "resistance": {"by_method": {"r²SCAN": {"specific_resistance_fOhm_m2": 0.095, "conductance_per_fOhm_m2": 1.801, "perfect_crystal's_ballistic_conductance_per_fOhm_m2": 2.17, "percent_of_channels_reflected": 17.1, "change_in_the_resistance_on_every_other_k_point_percent": 1.5}, "PBEsol": {"specific_resistance_fOhm_m2": 0.0912, "conductance_per_fOhm_m2": 1.809, "perfect_crystal's_ballistic_conductance_per_fOhm_m2": 2.17, "percent_of_channels_reflected": 16.5, "change_in_the_resistance_on_every_other_k_point_percent": -4.8}, "LAK": {"specific_resistance_fOhm_m2": 0.101, "conductance_per_fOhm_m2": 1.812, "perfect_crystal's_ballistic_conductance_per_fOhm_m2": 2.22, "percent_of_channels_reflected": 18.2, "change_in_the_resistance_on_every_other_k_point_percent": 2.0}}, "range_across_methods_as_percent_of_their_mean": 9.8, "what_it_adds_to_a_via_of_10_by_10_nm_in_r²SCAN_ohm": 0.95}, "adhesion": {"the weakest cut": {"work_of_separation_J_m2": {"r²SCAN": 2.81, "PBEsol": 3.28, "RPBE": 2.18}, "H_atoms_on_each_half": {"lower": 3, "upper": 4}, "outer_layers_of_each_relaxed_half_ending_at_its_face": {"lower": "9 Rh / 9 Rh / 3 H", "upper": "9 Rh / 9 Rh / 4 H"}, "work_functions_of_the_parted_faces_in_r²SCAN_eV": {"lower half": 5.24, "upper half": 5.26}}}, "other_low_forms": [{"r²SCAN_energy_over_the_given_form_J_m2": 0.003, "r²SCAN_specific_resistance_fOhm_m2": 0.0935}, {"r²SCAN_energy_over_the_given_form_J_m2": 0.007, "r²SCAN_specific_resistance_fOhm_m2": 0.0879}], "with_copper_for_comparison": {"Cu(111) | about 12 H atoms per nm² | Cu(111)": {"specific_resistance_fOhm_m2": {"r²SCAN": 0.268, "PBEsol": 0.244, "LAK": 0.289}, "work_of_separation_J_m2": {"r²SCAN": 1.81, "PBEsol": 2.08, "RPBE": 1.16}}}, "bonds_and_charges_in_r²SCAN": {"H": {"its_atoms": {"H": {"atoms": 7, "mean_bader_charge_e": -0.1, "mean_hirshfeld_moment_muB": 0.0}}, "their_neighbours": {"H-H": {"shortest_A": 2.68}, "H-Rh": {"shortest_A": 1.95, "within_2.08_A": {"for_each_atom": 6.0, "mean_A": 1.96}}}, "the_leads'_atoms_that_it_touches_beyond_that_range": {"Rh": {"atoms": 18, "mean_bader_charge_e": 0.03, "mean_hirshfeld_moment_muB": 0.0}}}, "the leads' deeper relaxed planes": {"lower Rh": {"Rh": {"atoms": 18, "mean_bader_charge_e": 0.01, "mean_hirshfeld_moment_muB": -0.06}}, "upper Rh": {"Rh": {"atoms": 18, "mean_bader_charge_e": 0.01, "mean_hirshfeld_moment_muB": 0.06}}}, "net_bader_charge_e_per_nm2": {"H": -1.2}}, "notes": ["From the bottom up, the repeat's layers of atoms around the H are 9 Rh / 9 Rh / 7 H / 9 Rh / 9 Rh, with 2.2, 1.2, 1.2 and 2.2 Å between their mean heights. The plane there that the fewest bonds between the leads' atoms cross has 80% as many as in the lower crystal, counting a bond as fading from 2.77 to 3.09 Å.", "r²SCAN found moments of up to 0.4 μB in the stack, 0.4 μB in the lower half and 0.4 μB in the upper half, counting the slab's far faces. The other methods' single points lost them, so those moments may be an artefact of r²SCAN."], "structure": {"about": "The relaxed slab. Its first 18 atoms and its next 18 are perfect crystal, which the lower and the upper lead continue.", "cell_A": [[8.0626, 0.0, 0.0], [-4.0313, 6.9825, 0.0], [0.0, 0.0, 33.0]], "atoms_A": [["Rh", 2.688, 3.103, 8.694], ["Rh", 1.344, 5.431, 8.694], ["Rh", 4.031, 0.776, 8.694], ["Rh", 5.375, 3.103, 8.694], ["Rh", 4.031, 5.431, 8.694], ["Rh", 6.719, 0.776, 8.694], ["Rh", 0.0, 3.103, 8.694], ["Rh", -1.344, 5.431, 8.694], ["Rh", 1.344, 0.776, 8.694], ["Rh", 1.344, 3.879, 6.5], ["Rh", 0.0, 6.207, 6.5], ["Rh", 2.688, 1.552, 6.5], ["Rh", 4.031, 3.879, 6.5], ["Rh", 2.688, 6.207, 6.5], ["Rh", 5.375, 1.552, 6.5], ["Rh", -1.344, 3.879, 6.5], ["Rh", -2.688, 6.207, 6.5], ["Rh", 0.0, 1.552, 6.5], ["Rh", 2.677, 4.654, 24.205], ["Rh", 5.364, -0.001, 24.205], ["Rh", 4.021, 2.326, 24.205], ["Rh", 5.364, 4.654, 24.205], ["Rh", 8.052, -0.001, 24.205], ["Rh", 6.708, 2.326, 24.205], ["Rh", -0.011, 4.654, 24.205], ["Rh", 2.677, -0.001, 24.205], ["Rh", 1.333, 2.326, 24.205], ["Rh", 4.021, 3.878, 26.399], ["Rh", 2.677, 6.205, 26.399], ["Rh", 5.364, 1.55, 26.399], ["Rh", -1.354, 3.878, 26.399], ["Rh", -2.698, 6.205, 26.399], ["Rh", -0.011, 1.55, 26.399], ["Rh", 1.333, 3.878, 26.399], ["Rh", -0.011, 6.205, 26.399], ["Rh", 2.677, 1.55, 26.399], ["Rh", 6.739, 0.764, 15.288], ["Rh", 5.381, 3.102, 15.254], ["Rh", 4.006, 5.454, 15.273], ["Rh", 1.31, 0.785, 15.273], ["Rh", -0.006, 3.081, 15.264], ["Rh", -1.345, 5.431, 15.246], ["Rh", 4.035, 0.771, 15.254], ["Rh", 2.676, 3.109, 15.263], ["Rh", 1.36, 5.447, 15.264], ["Rh", 5.375, 1.553, 13.06], ["Rh", 4.03, 3.882, 13.061], ["Rh", 2.684, 6.21, 13.071], ["Rh", -0.004, 1.554, 13.071], ["Rh", -1.345, 3.881, 13.055], ["Rh", -2.69, 6.209, 13.06], ["Rh", 2.685, 1.553, 13.061], ["Rh", 1.339, 3.882, 13.06], ["Rh", -0.001, 6.208, 13.055], ["Rh", 4.03, 2.328, 10.864], ["Rh", 2.686, 4.656, 10.864], ["Rh", 5.375, 0.0, 10.863], ["Rh", -1.344, 2.327, 10.863], ["Rh", -2.69, 4.656, 10.863], ["Rh", -0.002, 0.001, 10.865], ["Rh", 1.342, 2.327, 10.864], ["Rh", -0.001, 4.655, 10.861], ["Rh", 2.686, 0.001, 10.863], ["Rh", 2.673, 0.007, 17.644], ["Rh", 1.317, 2.314, 17.634], ["Rh", 0.0, 4.651, 17.636], ["Rh", 1.367, 6.975, 17.625], ["Rh", 4.021, 2.329, 17.653], ["Rh", 2.683, 4.679, 17.634], ["Rh", 8.031, 0.014, 17.611], ["Rh", -1.329, 2.306, 17.625], ["Rh", 5.358, 4.658, 17.644], ["Rh", -0.008, 6.207, 19.838], ["Rh", 2.678, 1.552, 19.844], ["Rh", 1.337, 3.878, 19.838], ["Rh", 2.681, 6.206, 19.827], ["Rh", 5.366, 1.551, 19.839], ["Rh", 4.021, 3.879, 19.844], ["Rh", -2.698, 6.207, 19.838], ["Rh", -0.008, 1.549, 19.828], ["Rh", -1.353, 3.878, 19.838], ["Rh", 1.335, 5.431, 22.034], ["Rh", 4.022, 0.775, 22.036], ["Rh", 2.677, 3.104, 22.037], ["Rh", 4.021, 5.432, 22.036], ["Rh", 6.71, 0.776, 22.034], ["Rh", 5.366, 3.103, 22.036], ["Rh", -1.353, 5.431, 22.035], ["Rh", 1.333, 0.776, 22.036], ["Rh", -0.01, 3.102, 22.034], ["H", 1.338, 3.88, 16.45], ["H", 4.025, 3.883, 16.437], ["H", -2.695, 6.209, 16.451], ["H", -1.348, 3.876, 16.462], ["H", -0.001, 6.209, 16.462], ["H", 2.678, 1.551, 16.437], ["H", 5.371, 1.551, 16.448]]}, "run_times": ["r²SCAN relaxation of a bulk crystal, in our DFT code (1 atoms): 6 s on 8 vCPUs (AMD EPYC).", "r²SCAN relaxation of the bulk crystals on their common plane lattice, in our DFT code (1 atoms): 12 s on 16 vCPUs (AMD EPYC).", "search for the stack's forms with the learned potentials PET-MAD-XS and PET-MAD, 4 runs (97 atoms): 757 to 927 s each on 16 vCPUs (AMD EPYC, Intel Xeon).", "r²SCAN relaxation of the stack, in our DFT code, 12 runs (97 atoms): 328 to 1,234 s each on 16 vCPUs (AMD EPYC, Intel Xeon).", "r²SCAN single point, in our DFT code, 5 runs (48 to 97 atoms): 2,477 to 6,222 s each on 16 vCPUs (AMD EPYC, Intel Xeon).", "search for the weakest cut with the learned potentials PET-MAD-XS and PET-MAD, 2 runs (97 atoms): 188 to 243 s each on 16 vCPUs (AMD EPYC).", "r²SCAN relaxation of one of the parted halves, in our DFT code, 12 runs (47 to 50 atoms): 89 to 228 s each on 16 vCPUs (AMD EPYC, Intel Xeon).", "PBEsol relaxation of a bulk crystal, in our DFT code (1 atoms): 5 s on 8 vCPUs (AMD EPYC).", "PBEsol single point, in our DFT code, 2 runs (48 to 49 atoms): 381 to 433 s each on 16 vCPUs (Intel Xeon).", "RPBE relaxation of a bulk crystal, in our DFT code (1 atoms): 5 s on 8 vCPUs (AMD EPYC).", "RPBE single point, in our DFT code, 2 runs (48 to 49 atoms): 689 to 1,083 s each on 16 vCPUs (Intel Xeon).", "PBEsol single point, in our DFT code (97 atoms): 408 s on 32 vCPUs (Intel Xeon).", "RPBE single point, in our DFT code (97 atoms): 850 s on 32 vCPUs (Intel Xeon).", "r²SCAN transmission in our DFT code, 3 runs (187 atoms): 99 to 132 s each on one H100.", "PBEsol transmission in our DFT code (187 atoms): 106 s on one H100.", "LAK transmission in our DFT code (187 atoms): 115 s on one H100."]}